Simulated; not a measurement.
{"formula": "Ba4SrIr3O12", "space_group": "C2/m", "property": "band gap", "method": {"name": "HSE06, without phonons or spin–orbit coupling", "program": "dft", "known_error": "In our one test on a magnet of a 4d or 5d metal HSE06's gap was about 2 eV wider than the measured one, and in 44 magnetic insulators of 3d metals it missed by 0.7 eV on average."}, "notes": ["Whether the gap is direct is judged in the zone of the magnetic cell, which is twice as large as the crystal's primitive cell and folds its bands.", "HSE06 with spin–orbit coupling isn't set up here for magnets.", "Spin–orbit coupling, which is left out, may change this gap.", "An atomic sphere holds only a third to three quarters of a 4d or 5d ion's spin.", "The remaining notes are on the crystal's structure and ground state.", "Without a U, r²SCAN can turn an insulating oxide or halide with moments into a metal.", "The magnetic orders were compared without spin–orbit coupling, which is strong on Ir, and can change which is lowest.", "r²SCAN can give a metal moments that are too large, or that the real one lacks, and can choose the wrong order."], "caution": "Some of these results are doubtful; see the notes after them.", "structure": {"cell": {"a": 10.307, "b": 5.952, "c": 10.828, "beta": 112.51}, "sites": [["Ba", "4i", 0.1288, 0, 0.3869], ["Ba", "4i", 0.2741, 0, 0.8498], ["Sr", "2a", 0, 0, 0], ["Ir", "2d", 0, 0.5, 0.5], ["Ir", "4i", 0.4344, 0, 0.2467], ["O", "4i", 0.2525, 0, 0.1097], ["O", "4i", 0.373, 0, 0.603], ["O", "8j", 0.0049, 0.267, 0.841], ["O", "8j", 0.1147, 0.2682, 0.6364]], "relaxed_in": "r²SCAN", "starting_structure": "a guess, made by putting other elements into another crystal's structure, and relaxing or resizing it with learned potentials"}, "values": {"band_gap_eV": 0.58, "gap_type": "indirect", "least_direct_gap_eV": 1.06, "band_gap_with_spin_orbit_eV": null, "sizes_of_the_largest_moments_within_atomic_spheres_μB": {"Ir": 0.93, "O": 0.22}}, "ground_state": {"method": "r²SCAN", "program": "dft", "energy_above_hull_meV_per_atom": 5, "band_gap_eV": 0.0, "band_gap_with_spin_orbit_eV": 0.0, "magnetic_order": "antiferromagnetic"}, "notes_on_the_results": {"notes": ["HSE06's run for the gap ends with other moments than the ground state's: the net moment per formula unit goes from 0.00 to 1.00 μB.", "HSE06 can hold up moments and open a false gap in a compound of a 4d or 5d metal that is really a metal, as many ruthenates and molybdates are.", "The structure was relaxed as a metal's, since r²SCAN leaves it no gap.", "The remaining notes are on the crystal's structure and ground state.", "The ground state's Fermi level lies about 0.3 eV below a gap of about 0.3 eV, with 6 holes between them for every 40 atoms.", "Spin–orbit coupling takes the ground state's density of states at the Fermi level from 0.34 to 0.45 per eV per atom."]}, "run_times": {"this_property": ["HSE06 single point with band energies, 4 runs (40 atoms, 30 k-points, spin-polarised): from 3.2 min to 4.0 min (both of those: bands at 5 k-points) on 32 vCPUs (AMD EPYC), summing to 14 min.", "PBEsol+U single point, 6 runs (40 atoms, 6 k-points, spin-polarised): 22 to 42 s each on 4 vCPUs (AMD EPYC), summing to 3.2 min.", "PBEsol+U search for the lowest filling of the orbitals (40 atoms, 6 k-points, spin-polarised, light settings): 6.5 min on 4 vCPUs (AMD EPYC).", "Together these used 8.1 vCPU-hours."]}}